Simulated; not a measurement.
{"formula": "Sr2Zn4Ge3Si", "space_group": "P-4m2", "property": "plasma frequency and Fermi velocity", "method": {"name": "r²SCAN", "program": "The DFT code and BoltzTraP2 26.3.1", "known_error": "In our tests on 28 metals, its plasma frequencies missed the measured ones by 13% in the median and were mostly too high, most of all in the magnets Fe and FeSn, at 1.7 and 2.6 times the measured."}, "notes": ["BoltzTraP2 interpolated the bands from 4356 irreducible k-points. The sums over the Fermi surface are at 300 K, without spin–orbit coupling. The plasma frequency is Drude's, unscreened. All electrons are taken to have one mean free path λ, which isn't calculated. Correlations that make electrons heavier are left out."], "values": {"plasma_frequency_eV": 4.99, "rms_fermi_velocity_1e5_m_per_s": 9.92, "resistivity_times_mean_free_path_1e-16_ohm_m2": 21.5, "lowest_plasma_frequency_eV": 1.64, "highest_plasma_frequency_eV": 6.0, "resistivity_times_mean_free_path_along_best_axis_1e-16_ohm_m2": 15.2, "resistivity_times_mean_free_path_along_worst_axis_1e-16_ohm_m2": 119}, "structure": {"cell": {"a": 4.324, "c": 10.63}, "sites": [["Sr", "2g", 0, 0.5, 0.2505], ["Zn", "1a", 0, 0, 0], ["Zn", "1b", 0.5, 0.5, 0], ["Zn", "2g", 0, 0.5, 0.6304], ["Ge", "1c", 0.5, 0.5, 0.5], ["Ge", "2g", 0, 0.5, 0.8652], ["Si", "1d", 0, 0, 0.5]], "relaxed_in": "r²SCAN", "starting_structure": "a calculated one from the Alexandria database"}, "ground_state": {"method": "r²SCAN", "program": "dft", "energy_above_hull_meV_per_atom": 20, "magnetic_order": "none"}, "notes_on_the_results": {"notes": ["The plasma frequency is 6.00 eV in the ab plane and 1.64 along c, with a root mean square of 4.99. On their own k-mesh, these sums have 0.19 states per eV and atom at the Fermi level.", "The resistivity times λ is 15.2 × 10⁻¹⁶ Ω m² in the ab plane and 119 along c, with a harmonic mean of 21.5."]}, "run_times": {"this_property": ["r²SCAN single point with band energies (10 atoms, 256 k-points, bands at 50 k-points): 30 s on 4 vCPUs (AMD EPYC).", "r²SCAN single point with band energies, 11 runs (10 atoms, 256 k-points): from 9 s (bands at 115 k-points) to 83 s (bands at 2,178 k-points) on 16 vCPUs (AMD EPYC), summing to 6.2 min.", "BoltzTraP2, band interpolation and Boltzmann transport, 5 runs (10 atoms, 6 bands): from 7 s (50 irreducible k-points) to 27 s (1,650 irreducible k-points) on 4 vCPUs (AMD EPYC), summing to 63 s.", "BoltzTraP2, band interpolation and Boltzmann transport (10 atoms, 6 bands, 4,356 irreducible k-points): 1.8 min on 32 vCPUs (AMD EPYC).", "Together these used 2.7 vCPU-hours."]}}